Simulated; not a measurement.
{"material": "Al on InGaAs₂(110)", "family": "semiconductors under one contact", "design": {"semiconductor": "InGaAs2", "face": "(110)", "contact": "Al"}, "name": "Al on InGaAs₂(110)", "semiconductor": "InGaAs2", "semiconductor_face": "(110)", "contact": "Al", "contact_structure": "fcc", "contact_space_group": "Fm-3m", "spin": "none, so any magnetic order is left out", "terminating_element": null, "segregated_element": null, "method": "Periodic cells of alternating semiconductor and contact, each with two interfaces and its own orientation of the contact, which takes the strain. The learned potential PET-MAD chose each cell's endings and arrangement. Our DFT code then relaxed all but the semiconductor's middle in r²SCAN (PAW, 480 eV). A barrier joins r²SCAN's Fermi level to the bulk's HSE06 band edges through the electrostatic potential in that middle, with spin–orbit coupling in the valence edge. It and the interface energy are means of the cell's two interfaces. The interface energy is against the bulk semiconductor and the strained contact, whose strain energy is the learned potential's, at the chemical potentials given, which are in the middle of any range that is left free, and against the pure element for any added atoms. That with no reservoir has each cell at the potentials that favour it least, of those that the two crystals allow with the difference between the two mixed elements held as given. A relaxation has settled once its forces are under 0.12 eV/Å and the next step promises under 0.03 eV, or once they are under 0.35 eV/Å and two steps have gained under 0.03 eV.", "check_against_measurements": {"summary": "The calculated electron barriers were compared with 84 published values, for cleanly laid metals and a few silicides on 16 semiconductors, and their difference between two semiconductors under one contact was 0.42 eV off (root mean square), or 0.38 eV without two partly finished cases. Diamond, SiC, GaN and ZnO were then set aside, as their barriers had been 0.6 to 1.2 eV off in separate checks of changing the contact, and on the other eleven it was 0.30 eV off, against 0.58 eV for predicting none, with barriers that were 0.16 eV too low on average, and nearly 0.4 eV on ZnS, ZnTe and CdTe. The difference between two contacts on one III–V crystal was worse than predicting none, and so was that between two nitrides or other such compounds on Si or Ge. On Ge, counting a later comparison, six of the seven contacts that were calculated under 0.35 eV measure 0.49 to 0.60. The ordered alloys, InAs, GaSb, AlSb, AlP, BP, BAs, BeTe, CdSe, the polar faces of CdS, compound contacts on any of these but Si and Ge, hole barriers, interface energies and the effect of changing the face are unchecked.", "properties": {"electron barrier": {"bar": "missed, with an error in a change of 0.42 eV, against a bar of 0.40 and 1.50 for predicting no change, once two partly finished cases are counted", "least_change_taken_as_resolved": "0.45 eV"}}, "failed": {"a barrier's change between two contacts on one III–V crystal": "an error in a change of 0.22 eV, against a bar of 0.40 and 0.17 for predicting no change", "a barrier's change between two nitrides or other such compounds on Si or Ge": "an error in a change of 0.36 eV, against a bar of 0.40 and 0.26 for predicting no change"}}, "notes": ["arsenic's chemical potential is against its layers as r²SCAN relaxed them, which lie much further apart than in grey arsenic", "every interface is clean and at 0 K; the search lets the outer 3 to 4 Å of each crystal mix, which for a reactive metal can take up most or all of the contact, as that may be only 11 Å thick", "the search is short and can miss the lowest arrangement, and the barriers have no image lowering or band bending", "the k-mesh is shifted to leave out the zone's centre, so states at a band's very edge aren't sampled; a negative barrier means that the Fermi level lies in the band, and its size is rough", "VASP supplied the band edges' small steps from the k-mesh to the true extrema, and the spin–orbit shift", "the two mixed elements' chemical potentials differ as the energies of formation of InAs and GaAs do, or as nearly as the contact allows", "InGaAs₂ is an ordered crystal, which stands for the alloy with equal parts"], "caution": "Some of these results are doubtful; see the notes after them.", "electron_barrier_eV": -0.07, "hole_barrier_eV": 0.59, "hse06_band_gap_eV": 0.52, "interface_energy_J_per_m2": 0.42, "interface_energy_with_no_reservoir_J_per_m2": 0.68, "values_are": "means over the cells", "cells_without_a_result": 0, "barrier_standard_error_eV": 0.07, "barrier_standard_error_is": "from the 0.14 eV by which such a contact's cells usually scatter", "chemical_potentials_against_the_elements_eV": {"In": -0.36, "Ga": -0.49, "As": -0.36, "Al": 0.0}, "cells": [{"contact_face": "(110)", "contact_strains_percent": [4.9, 4.0], "area_angstrom2": 49.2, "formula": "Al38As30Ga12In12", "electron_barrier_eV": 0.04, "hole_barrier_eV": 0.48, "interface_energy_J_per_m2": 0.12, "k_mesh": [4, 4, 1], "largest_force_eV_per_angstrom": 0.117, "relaxation_settled": true, "thickest_mixed_layer_angstrom": 1.9, "contact_atoms": 38, "contact_atoms_over_3.6_angstrom_from_the_semiconductors": 24, "structure_from_the_learned_potential": {"lattice_angstrom": [[4.154, 5.92, 0.0], [-4.154, 5.92, 0.0], [0.521, 4.414, 42.547]], "species": ["Al", "Al", "Al", "Al", "Al", "Al", "Al", "Al", "Al", "Al", "As", "As", "As", "As", "Ga", "Ga", "As", "As", "In", "In", "Ga", "Ga", "As", "As", "As", "In", "As", "In", "Ga", "As", "Ga", "As", "As", "In", "As", "In", "Ga", "As", "Ga", "As", "As", "In", "As", "In", "Ga", "As", "Ga", "As", "As", "As", "In", "In", "Ga", "Ga", "As", "As", "As", "As", "In", "In", "Al", "Al", "As", "As", "As", "As", "Al", "Al", "Al", "Al", "Al", "Al", "Al", "Al", "Al", "Al", "Al", "Al", "Al", "Al", "Al", "Al", "Al", "Al", "Al", "Al", "Al", "Al", "Al", "Al", "Al", "Al"], "cartesian_positions_angstrom": [[-1.37, 6.34, -16.762], [2.784, 6.34, -16.762], [-1.362, 3.397, -16.689], [-1.362, 9.317, -16.689], [0.748, 7.804, -15.564], [0.748, 1.883, -15.564], [0.659, 5.025, -15.513], [-3.495, 5.025, -15.513], [2.047, 8.79, -13.447], [-2.107, 8.79, -13.447], [-0.006, 10.208, -13.231], [-0.006, 4.288, -13.231], [-2.063, 7.269, -11.509], [2.092, 7.269, -11.509], [0.004, 11.834, -11.368], [0.004, 5.914, -11.368], [0.01, 4.556, -9.315], [0.01, 10.476, -9.315], [-2.068, 8.875, -9.391], [2.086, 8.875, -9.391], [0.003, 5.928, -7.25], [0.003, 11.848, -7.25], [-2.073, 7.292, -7.29], [2.081, 7.292, -7.29], [0.0, 10.478, -5.193], [-2.077, 8.88, -5.193], [0.0, 4.557, -5.193], [-2.077, 2.96, -5.193], [-4.154, 5.92, -3.116], [-2.077, 7.283, -3.116], [0.0, 5.92, -3.116], [2.077, 7.283, -3.116], [0.0, 10.478, -1.038], [-2.077, 8.88, -1.038], [0.0, 4.557, -1.038], [-2.077, 2.96, -1.038], [-4.154, 5.92, 1.038], [-2.077, 7.283, 1.038], [0.0, 5.92, 1.038], [2.077, 7.283, 1.038], [0.0, 10.478, 3.116], [-2.077, 8.88, 3.116], [0.0, 4.557, 3.116], [-2.077, 2.96, 3.116], [-4.154, 5.92, 5.193], [-2.077, 7.283, 5.193], [0.0, 5.92, 5.193], [2.077, 7.283, 5.193], [-0.002, 10.467, 7.256], [-0.002, 4.547, 7.256], [2.074, 8.87, 7.281], [-2.08, 8.87, 7.281], [-0.002, 11.83, 9.316], [-0.002, 5.91, 9.316], [2.075, 7.277, 9.372], [-2.079, 7.277, 9.372], [-0.007, 10.477, 11.393], [-0.007, 4.557, 11.393], [-2.085, 8.872, 11.464], [2.069, 8.872, 11.464], [-0.009, 11.837, 13.441], [-0.009, 5.917, 13.441], [-2.094, 7.258, 13.581], [2.06, 7.258, 13.581], [0.013, 10.214, 15.299], [0.013, 4.294, 15.299], [2.111, 8.795, 15.508], [-2.043, 8.795, 15.508], [-0.707, 10.904, 17.582], [-0.707, 4.984, 17.582], [-0.821, 7.763, 17.644], [-0.821, 1.843, 17.644], [1.302, 9.283, 18.767], [1.302, 3.363, 18.767], [-2.841, 6.304, 18.844], [1.313, 6.304, 18.844], [-0.79, 4.794, 20.31], [-0.812, 7.788, 20.312], [-0.79, 10.714, 20.31], [-0.812, 1.868, 20.312], [-2.885, 6.292, 21.59], [1.274, 3.333, 21.571], [1.269, 6.292, 21.59], [1.274, 9.253, 21.571], [-0.808, 1.848, 23.05], [-0.818, 4.816, 23.037], [-0.808, 7.768, 23.05], [-0.818, 10.736, 23.037], [1.248, 9.233, 24.304], [-2.88, 6.314, 24.321], [1.248, 3.313, 24.304], [1.274, 6.314, 24.321]]}, "structure_relaxed_in_r2scan": {"lattice_angstrom": [[4.154, 5.92, 0.0], [-4.154, 5.92, 0.0], [0.538, 4.42, 42.316]], "species": ["Al", "Al", "Al", "Al", "Al", "Al", "Al", "Al", "Al", "Al", "As", "As", "As", "As", "Ga", "Ga", "As", "As", "In", "In", "Ga", "Ga", "As", "As", "As", "In", "As", "In", "Ga", "As", "Ga", "As", "As", "In", "As", "In", "Ga", "As", "Ga", "As", "As", "In", "As", "In", "Ga", "As", "Ga", "As", "As", "As", "In", "In", "Ga", "Ga", "As", "As", "As", "As", "In", "In", "Al", "Al", "As", "As", "As", "As", "Al", "Al", "Al", "Al", "Al", "Al", "Al", "Al", "Al", "Al", "Al", "Al", "Al", "Al", "Al", "Al", "Al", "Al", "Al", "Al", "Al", "Al", "Al", "Al", "Al", "Al"], "cartesian_positions_angstrom": [[-1.402, 6.302, -16.742], [2.752, 6.302, -16.742], [-1.372, 3.368, -16.668], [-1.372, 9.288, -16.668], [0.747, 7.751, -15.535], [0.747, 1.831, -15.535], [0.642, 5.039, -15.476], [-3.512, 5.039, -15.476], [2.058, 8.828, -13.455], [-2.096, 8.828, -13.455], [0.006, 10.206, -13.206], [0.006, 4.286, -13.206], [-2.053, 7.287, -11.528], [2.101, 7.287, -11.528], [0.016, 11.849, -11.368], [0.016, 5.929, -11.368], [0.011, 4.57, -9.316], [0.011, 10.49, -9.316], [-2.067, 8.876, -9.411], [2.087, 8.876, -9.411], [0.004, 5.926, -7.254], [0.004, 11.846, -7.254], [-2.072, 7.3, -7.295], [2.082, 7.3, -7.295], [0.0, 10.478, -5.193], [-2.077, 8.88, -5.193], [0.0, 4.557, -5.193], [-2.077, 2.96, -5.193], [-4.154, 5.92, -3.116], [-2.077, 7.283, -3.116], [0.0, 5.92, -3.116], [2.077, 7.283, -3.116], [0.0, 10.478, -1.038], [-2.077, 8.88, -1.038], [0.0, 4.557, -1.038], [-2.077, 2.96, -1.038], [-4.154, 5.92, 1.038], [-2.077, 7.283, 1.038], [0.0, 5.92, 1.038], [2.077, 7.283, 1.038], [0.0, 10.478, 3.116], [-2.077, 8.88, 3.116], [0.0, 4.557, 3.116], [-2.077, 2.96, 3.116], [-4.154, 5.92, 5.193], [-2.077, 7.283, 5.193], [0.0, 5.92, 5.193], [2.077, 7.283, 5.193], [-0.003, 10.48, 7.265], [-0.003, 4.56, 7.265], [2.074, 8.869, 7.288], [-2.08, 8.869, 7.288], [-0.004, 11.834, 9.337], [-0.004, 5.914, 9.337], [2.073, 7.288, 9.381], [-2.082, 7.288, 9.381], [-0.008, 10.488, 11.413], [-0.008, 4.568, 11.413], [-2.084, 8.871, 11.491], [2.071, 8.871, 11.491], [-0.014, 11.846, 13.477], [-0.014, 5.925, 13.477], [-2.096, 7.279, 13.608], [2.058, 7.279, 13.608], [0.021, 10.226, 15.346], [0.021, 4.306, 15.346], [2.12, 8.809, 15.547], [-2.034, 8.809, 15.547], [-0.722, 10.938, 17.607], [-0.722, 5.017, 17.607], [-0.829, 7.74, 17.673], [-0.829, 1.82, 17.673], [1.304, 9.271, 18.838], [1.304, 3.35, 18.838], [-2.827, 6.291, 18.893], [1.327, 6.291, 18.893], [-0.759, 4.777, 20.255], [-0.821, 7.785, 20.293], [-0.759, 10.697, 20.255], [-0.821, 1.865, 20.293], [-2.878, 6.239, 21.544], [1.293, 3.353, 21.528], [1.276, 6.239, 21.544], [1.293, 9.273, 21.528], [-0.818, 1.846, 22.965], [-0.822, 4.788, 22.928], [-0.818, 7.766, 22.965], [-0.822, 10.708, 22.928], [1.242, 9.22, 24.213], [-2.879, 6.309, 24.2], [1.242, 3.3, 24.213], [1.275, 6.309, 24.2]]}}, {"contact_face": "(111)", "contact_strains_percent": [1.4, -4.2], "area_angstrom2": 73.8, "formula": "Al66As37Ga15In15", "electron_barrier_eV": -0.15, "hole_barrier_eV": 0.67, "interface_energy_J_per_m2": 0.47, "k_mesh": [4, 4, 1], "largest_force_eV_per_angstrom": 0.071, "relaxation_settled": true, "thickest_mixed_layer_angstrom": 2.0, "contact_atoms": 66, "contact_atoms_over_3.6_angstrom_from_the_semiconductors": 45, "structure_from_the_learned_potential": {"lattice_angstrom": [[4.154, 5.92, 0.0], [-8.308, 5.92, 0.0], [-2.629, 4.289, 38.802]], "species": ["Al", "Al", "Al", "Al", "Al", "Al", "Al", "Al", "Al", "Al", "Al", "Al", "Al", "Al", "Al", "Al", "Al", "Al", "As", "As", "Al", "As", "Al", "Al", "As", "As", "As", "As", "In", "In", "In", "Ga", "Ga", "Ga", "As", "As", "As", "As", "In", "As", "In", "As", "In", "Ga", "As", "Ga", "As", "Ga", "As", "As", "In", "As", "In", "As", "In", "Ga", "As", "Ga", "As", "Ga", "As", "As", "In", "As", "In", "As", "In", "Ga", "As", "Ga", "As", "Ga", "As", "As", "As", "As", "In", "In", "In", "Ga", "Ga", "Ga", "As", "As", "As", "As", "As", "Al", "As", "Al", "Al", "Al", "Al", "Al", "Al", "Al", "Al", "Al", "Al", "Al", "Al", "Al", "Al", "Al", "Al", "Al", "Al", "Al", "Al", "Al", "Al", "Al", "Al", "Al", "Al", "Al", "Al", "Al", "Al", "Al", "Al", "Al", "Al", "Al", "Al", "Al", "Al", "Al", "Al", "Al", "Al", "Al", "Al"], "cartesian_positions_angstrom": [[-5.452, 8.326, -16.051], [-3.172, 9.94, -16.01], [-5.059, 5.62, -15.993], [0.204, 3.44, -16.039], [2.498, 5.073, -15.964], [-2.714, 7.208, -15.948], [-2.46, 4.521, -15.923], [-2.071, 1.783, -15.897], [-0.523, 8.771, -15.874], [-7.73, 6.736, -15.781], [-0.16, 6.056, -15.612], [-4.362, 7.245, -13.841], [-4.113, 4.501, -13.636], [-4.608, 10.006, -13.647], [-6.592, 5.543, -13.651], [-2.093, 8.709, -13.615], [1.476, 2.534, -13.615], [-1.96, 2.983, -13.531], [-0.017, 4.552, -13.382], [2.111, 7.348, -11.581], [-4.272, 11.684, -11.478], [-2.015, 7.359, -11.494], [-4.09, 5.927, -11.385], [0.047, 5.986, -11.366], [-6.333, 7.225, -11.448], [-4.175, 10.452, -9.349], [0.004, 4.6, -9.336], [-4.122, 4.58, -9.332], [-2.046, 2.962, -9.41], [-2.054, 8.916, -9.363], [-6.264, 8.884, -9.311], [-4.174, 11.831, -7.257], [0.008, 5.935, -7.239], [-4.134, 5.93, -7.243], [2.082, 7.304, -7.306], [-2.065, 7.302, -7.292], [-6.238, 7.254, -7.273], [-4.154, 4.557, -5.193], [-2.077, 8.88, -5.193], [-4.154, 10.478, -5.193], [-6.231, 8.88, -5.193], [0.0, 4.557, -5.193], [-2.077, 2.96, -5.193], [-4.154, 5.92, -3.116], [-2.077, 7.283, -3.116], [-8.308, 5.92, -3.116], [-6.231, 7.283, -3.116], [0.0, 5.92, -3.116], [2.077, 7.283, -3.116], [-4.154, 4.557, -1.038], [-2.077, 8.88, -1.038], [-4.154, 10.478, -1.038], [-6.231, 8.88, -1.038], [0.0, 4.557, -1.038], [-2.077, 2.96, -1.038], [-4.154, 5.92, 1.038], [-2.077, 7.283, 1.038], [-8.308, 5.92, 1.038], [-6.231, 7.283, 1.038], [0.0, 5.92, 1.038], [2.077, 7.283, 1.038], [-4.154, 4.557, 3.116], [-2.077, 8.88, 3.116], [-4.154, 10.478, 3.116], [-6.231, 8.88, 3.116], [0.0, 4.557, 3.116], [-2.077, 2.96, 3.116], [-4.154, 5.92, 5.193], [-2.077, 7.283, 5.193], [-8.308, 5.92, 5.193], [-6.231, 7.283, 5.193], [0.0, 5.92, 5.193], [2.077, 7.283, 5.193], [-4.151, 10.466, 7.238], [-0.027, 4.513, 7.244], [-4.14, 4.565, 7.28], [-6.234, 8.871, 7.277], [-2.061, 8.879, 7.278], [-2.104, 2.906, 7.316], [-4.166, 11.851, 9.259], [-0.039, 5.817, 9.324], [-4.13, 5.95, 9.331], [-6.227, 7.291, 9.41], [-2.037, 7.3, 9.414], [2.013, 7.226, 9.449], [-4.127, 10.297, 11.199], [-0.116, 4.175, 11.218], [-1.981, 8.903, 11.269], [-4.032, 4.477, 11.347], [-6.243, 8.826, 11.317], [-2.165, 2.737, 11.46], [-3.829, 11.67, 13.409], [-3.123, 6.202, 13.408], [-0.352, 5.253, 13.457], [-5.81, 7.387, 13.534], [1.89, 6.991, 13.547], [-5.398, 4.644, 13.594], [-0.889, 7.863, 13.553], [-3.479, 8.897, 13.638], [2.216, 4.22, 13.717], [-2.05, 5.024, 15.681], [0.544, 3.971, 15.8], [-4.295, 3.431, 15.787], [-7.361, 7.217, 15.818], [-4.679, 6.109, 15.824], [-1.674, 2.375, 15.85], [0.227, 6.674, 15.873], [-2.844, 10.438, 15.902], [-2.432, 7.714, 15.879], [2.886, 5.612, 15.916], [-5.1, 8.796, 15.902], [-6.322, 5.957, 18.188], [1.603, 2.712, 18.184], [-1.05, 3.792, 18.172], [-3.688, 4.862, 18.15], [-4.432, 10.249, 18.219], [1.215, 5.389, 18.164], [-1.428, 6.458, 18.156], [-4.064, 7.554, 18.231], [-0.662, 1.103, 18.209], [0.853, 8.095, 18.176], [-1.782, 9.169, 18.16], [-5.673, 7.388, 20.574], [2.247, 4.158, 20.534], [-0.424, 5.241, 20.514], [-3.045, 6.308, 20.517], [-3.768, 11.695, 20.541], [1.876, 6.842, 20.48], [-0.777, 7.941, 20.463], [-3.4, 9.029, 20.544], [-0.008, 2.544, 20.514], [-2.666, 3.636, 20.545], [-5.307, 4.706, 20.51]]}, "structure_relaxed_in_r2scan": {"lattice_angstrom": [[4.154, 5.92, 0.0], [-8.308, 5.92, 0.0], [-2.56, 4.396, 38.739]], "species": ["Al", "Al", "Al", "Al", "Al", "Al", "Al", "Al", "Al", "Al", "Al", "Al", "Al", "Al", "Al", "Al", "Al", "Al", "As", "As", "Al", "As", "Al", "Al", "As", "As", "As", "As", "In", "In", "In", "Ga", "Ga", "Ga", "As", "As", "As", "As", "In", "As", "In", "As", "In", "Ga", "As", "Ga", "As", "Ga", "As", "As", "In", "As", "In", "As", "In", "Ga", "As", "Ga", "As", "Ga", "As", "As", "In", "As", "In", "As", "In", "Ga", "As", "Ga", "As", "Ga", "As", "As", "As", "As", "In", "In", "In", "Ga", "Ga", "Ga", "As", "As", "As", "As", "As", "Al", "As", "Al", "Al", "Al", "Al", "Al", "Al", "Al", "Al", "Al", "Al", "Al", "Al", "Al", "Al", "Al", "Al", "Al", "Al", "Al", "Al", "Al", "Al", "Al", "Al", "Al", "Al", "Al", "Al", "Al", "Al", "Al", "Al", "Al", "Al", "Al", "Al", "Al", "Al", "Al", "Al", "Al", "Al", "Al", "Al"], "cartesian_positions_angstrom": [[-5.461, 8.338, -16.03], [-3.174, 9.941, -15.974], [-5.053, 5.626, -15.986], [0.223, 3.454, -16.008], [2.492, 5.088, -15.959], [-2.701, 7.203, -15.945], [-2.452, 4.518, -15.916], [-2.065, 1.81, -15.896], [-0.523, 8.782, -15.876], [-7.776, 6.737, -15.769], [-0.155, 6.062, -15.709], [-4.349, 7.244, -13.861], [-4.113, 4.498, -13.624], [-4.607, 10.002, -13.637], [-6.586, 5.555, -13.7], [-2.118, 8.74, -13.612], [1.477, 2.48, -13.614], [-1.979, 2.967, -13.498], [-0.022, 4.495, -13.378], [2.098, 7.325, -11.564], [-4.267, 11.686, -11.487], [-2.002, 7.364, -11.507], [-4.085, 5.932, -11.388], [0.042, 5.957, -11.373], [-6.328, 7.227, -11.427], [-4.173, 10.456, -9.339], [0.004, 4.591, -9.32], [-4.118, 4.592, -9.319], [-2.055, 2.953, -9.421], [-2.047, 8.917, -9.387], [-6.259, 8.878, -9.311], [-4.169, 11.828, -7.269], [0.006, 5.937, -7.249], [-4.129, 5.935, -7.249], [2.083, 7.304, -7.298], [-2.063, 7.314, -7.291], [-6.235, 7.258, -7.259], [-4.154, 4.557, -5.193], [-2.077, 8.88, -5.193], [-4.154, 10.478, -5.193], [-6.231, 8.88, -5.193], [0.0, 4.557, -5.193], [-2.077, 2.96, -5.193], [-4.154, 5.92, -3.116], [-2.077, 7.283, -3.116], [-8.308, 5.92, -3.116], [-6.231, 7.283, -3.116], [0.0, 5.92, -3.116], [2.077, 7.283, -3.116], [-4.154, 4.557, -1.038], [-2.077, 8.88, -1.038], [-4.154, 10.478, -1.038], [-6.231, 8.88, -1.038], [0.0, 4.557, -1.038], [-2.077, 2.96, -1.038], [-4.154, 5.92, 1.038], [-2.077, 7.283, 1.038], [-8.308, 5.92, 1.038], [-6.231, 7.283, 1.038], [0.0, 5.92, 1.038], [2.077, 7.283, 1.038], [-4.154, 4.557, 3.116], [-2.077, 8.88, 3.116], [-4.154, 10.478, 3.116], [-6.231, 8.88, 3.116], [0.0, 4.557, 3.116], [-2.077, 2.96, 3.116], [-4.154, 5.92, 5.193], [-2.077, 7.283, 5.193], [-8.308, 5.92, 5.193], [-6.231, 7.283, 5.193], [0.0, 5.92, 5.193], [2.077, 7.283, 5.193], [-4.153, 10.468, 7.226], [-0.031, 4.518, 7.234], [-4.143, 4.572, 7.27], [-6.237, 8.868, 7.291], [-2.062, 8.876, 7.292], [-2.109, 2.905, 7.329], [-4.172, 11.842, 9.267], [-0.053, 5.812, 9.33], [-4.126, 5.936, 9.343], [-6.229, 7.278, 9.404], [-2.046, 7.306, 9.416], [2.007, 7.22, 9.437], [-4.135, 10.285, 11.193], [-0.123, 4.164, 11.205], [-1.987, 8.901, 11.291], [-4.023, 4.447, 11.347], [-6.25, 8.82, 11.309], [-2.162, 2.711, 11.46], [-3.824, 11.611, 13.424], [-3.144, 6.174, 13.43], [-0.398, 5.228, 13.451], [-5.793, 7.358, 13.531], [1.862, 6.959, 13.573], [-5.406, 4.616, 13.615], [-0.953, 7.838, 13.591], [-3.493, 8.861, 13.659], [2.177, 4.178, 13.729], [-2.057, 4.997, 15.739], [0.532, 3.934, 15.848], [-4.286, 3.387, 15.771], [-7.404, 7.198, 15.772], [-4.69, 6.082, 15.8], [-1.686, 2.344, 15.851], [0.219, 6.64, 15.9], [-2.856, 10.417, 15.872], [-2.463, 7.703, 15.882], [2.859, 5.589, 15.932], [-5.118, 8.774, 15.893], [-6.334, 5.986, 18.169], [1.614, 2.728, 18.171], [-1.046, 3.818, 18.167], [-3.689, 4.888, 18.158], [-4.424, 10.262, 18.2], [1.225, 5.416, 18.184], [-1.435, 6.487, 18.17], [-4.083, 7.568, 18.217], [-0.648, 1.115, 18.18], [0.86, 8.107, 18.165], [-1.785, 9.189, 18.144], [-5.652, 7.429, 20.536], [2.282, 4.205, 20.498], [-0.405, 5.286, 20.48], [-3.011, 6.347, 20.503], [-3.725, 11.73, 20.505], [1.923, 6.89, 20.423], [-0.741, 7.982, 20.42], [-3.354, 9.062, 20.507], [0.018, 2.586, 20.476], [-2.639, 3.673, 20.522], [-5.282, 4.738, 20.486]]}}, {"contact_face": "(100)", "contact_strains_percent": [4.9, -1.9], "area_angstrom2": 49.2, "formula": "Al42As26Ga12In11", "electron_barrier_eV": -0.0, "hole_barrier_eV": 0.52, "interface_energy_J_per_m2": 0.52, "k_mesh": [4, 4, 1], "largest_force_eV_per_angstrom": 0.043, "relaxation_settled": true, "thickest_mixed_layer_angstrom": 2.0, "contact_atoms": 42, "contact_atoms_over_3.6_angstrom_from_the_semiconductors": 28, "structure_from_the_learned_potential": {"lattice_angstrom": [[0.0, 5.92, 0.0], [-8.308, 0.0, 0.0], [-2.721, -0.092, 40.882]], "species": ["Al", "Al", "Al", "Al", "Al", "Al", "Al", "Al", "Al", "Al", "Al", "As", "Al", "As", "As", "Ga", "As", "Ga", "As", "As", "In", "In", "Ga", "Ga", "As", "As", "As", "In", "As", "In", "Ga", "As", "Ga", "As", "As", "In", "As", "In", "Ga", "As", "Ga", "As", "As", "In", "As", "In", "Ga", "As", "Ga", "As", "As", "As", "In", "In", "Ga", "Ga", "As", "As", "As", "As", "Al", "Al", "In", "Al", "Al", "Al", "Al", "Al", "Al", "Al", "Al", "Al", "Al", "Al", "Al", "Al", "Al", "Al", "Al", "Al", "Al", "Al", "Al", "Al", "Al", "Al", "Al", "Al", "Al", "Al", "Al"], "cartesian_positions_angstrom": [[-2.417, 0.542, -17.509], [-7.94, 0.408, -17.512], [-7.951, 3.488, -17.484], [-2.41, 3.378, -17.474], [-5.173, 3.449, -17.462], [-5.175, 0.453, -17.431], [-6.6, 1.914, -15.734], [-3.721, 4.923, -15.675], [-1.076, 1.902, -15.616], [-0.908, 4.979, -15.552], [-6.267, 2.934, -13.405], [-4.13, 4.26, -13.33], [-2.005, 2.877, -13.356], [-0.011, 4.386, -13.278], [-6.218, 1.374, -11.503], [-4.143, 5.898, -11.416], [-2.076, 1.351, -11.457], [-8.303, 5.938, -11.367], [-4.156, 4.562, -9.336], [-8.296, 4.554, -9.322], [-6.221, 2.947, -9.374], [-2.078, 2.966, -9.364], [-4.152, 5.929, -7.256], [-8.304, 5.923, -7.253], [-6.228, 1.368, -7.282], [-2.072, 1.369, -7.283], [-4.154, 4.557, -5.193], [-6.231, 2.96, -5.193], [-8.308, 4.557, -5.193], [-2.077, 2.96, -5.193], [-4.154, 0.0, -3.116], [-6.231, 1.363, -3.116], [-8.308, 0.0, -3.116], [-2.077, 1.363, -3.116], [-4.154, 4.557, -1.038], [-6.231, 2.96, -1.038], [-8.308, 4.557, -1.038], [-2.077, 2.96, -1.038], [-4.154, 0.0, 1.038], [-6.231, 1.363, 1.038], [-8.308, 0.0, 1.038], [-2.077, 1.363, 1.038], [-4.154, 4.557, 3.116], [-6.231, 2.96, 3.116], [-8.308, 4.557, 3.116], [-2.077, 2.96, 3.116], [-4.154, 0.0, 5.193], [-6.231, 1.363, 5.193], [-8.308, 0.0, 5.193], [-2.077, 1.363, 5.193], [-8.301, 4.538, 7.253], [-4.164, 4.546, 7.259], [-2.081, 2.955, 7.272], [-6.232, 2.932, 7.291], [-8.313, 5.896, 9.314], [-4.168, 5.911, 9.319], [-2.078, 1.326, 9.361], [-6.246, 1.358, 9.426], [-4.151, 4.27, 11.2], [-0.016, 4.343, 11.253], [-2.027, 2.863, 11.242], [-6.268, 2.889, 11.348], [-3.837, 1.72, 13.203], [-0.881, 4.924, 13.543], [-3.696, 4.811, 13.602], [-0.992, 1.865, 13.604], [-6.608, 1.817, 13.724], [-5.149, 3.379, 15.459], [-5.159, 0.301, 15.482], [-7.904, 3.419, 15.482], [-2.357, 3.335, 15.49], [-7.897, 0.309, 15.53], [-2.355, 0.421, 15.542], [-6.523, 1.87, 17.474], [-3.766, 1.873, 17.422], [-0.957, 1.876, 17.46], [-6.518, 4.815, 17.495], [-3.76, 4.811, 17.502], [-0.994, 4.808, 17.498], [-5.133, 0.397, 19.44], [-2.369, 0.391, 19.441], [-7.905, 0.392, 19.451], [-5.136, 3.318, 19.457], [-2.368, 3.325, 19.438], [-7.904, 3.33, 19.461], [-3.766, 4.812, 21.42], [-0.963, 4.826, 21.425], [-6.516, 4.82, 21.403], [-3.724, 1.866, 21.414], [-0.978, 1.86, 21.416], [-6.538, 1.856, 21.455]]}, "structure_relaxed_in_r2scan": {"lattice_angstrom": [[0.0, 5.92, 0.0], [-8.308, 0.0, 0.0], [-2.631, -0.053, 40.915]], "species": ["Al", "Al", "Al", "Al", "Al", "Al", "Al", "Al", "Al", "Al", "Al", "As", "Al", "As", "As", "Ga", "As", "Ga", "As", "As", "In", "In", "Ga", "Ga", "As", "As", "As", "In", "As", "In", "Ga", "As", "Ga", "As", "As", "In", "As", "In", "Ga", "As", "Ga", "As", "As", "In", "As", "In", "Ga", "As", "Ga", "As", "As", "As", "In", "In", "Ga", "Ga", "As", "As", "As", "As", "Al", "Al", "In", "Al", "Al", "Al", "Al", "Al", "Al", "Al", "Al", "Al", "Al", "Al", "Al", "Al", "Al", "Al", "Al", "Al", "Al", "Al", "Al", "Al", "Al", "Al", "Al", "Al", "Al", "Al", "Al"], "cartesian_positions_angstrom": [[-2.427, 0.55, -17.514], [-7.947, 0.428, -17.524], [-7.951, 3.459, -17.51], [-2.429, 3.342, -17.47], [-5.179, 3.429, -17.491], [-5.174, 0.445, -17.47], [-6.587, 1.903, -15.718], [-3.725, 4.949, -15.664], [-1.092, 1.873, -15.602], [-0.903, 4.969, -15.554], [-6.26, 2.944, -13.406], [-4.11, 4.257, -13.325], [-1.984, 2.885, -13.343], [-0.001, 4.396, -13.269], [-6.213, 1.386, -11.496], [-4.141, 5.902, -11.428], [-2.075, 1.358, -11.444], [-8.301, 5.948, -11.37], [-4.157, 4.573, -9.334], [-8.291, 4.558, -9.322], [-6.214, 2.951, -9.378], [-2.08, 2.976, -9.368], [-4.15, 5.932, -7.261], [-8.303, 5.922, -7.26], [-6.228, 1.371, -7.279], [-2.071, 1.373, -7.281], [-4.154, 4.557, -5.193], [-6.231, 2.96, -5.193], [-8.308, 4.557, -5.193], [-2.077, 2.96, -5.193], [-4.154, 0.0, -3.116], [-6.231, 1.363, -3.116], [-8.308, 0.0, -3.116], [-2.077, 1.363, -3.116], [-4.154, 4.557, -1.038], [-6.231, 2.96, -1.038], [-8.308, 4.557, -1.038], [-2.077, 2.96, -1.038], [-4.154, 0.0, 1.038], [-6.231, 1.363, 1.038], [-8.308, 0.0, 1.038], [-2.077, 1.363, 1.038], [-4.154, 4.557, 3.116], [-6.231, 2.96, 3.116], [-8.308, 4.557, 3.116], [-2.077, 2.96, 3.116], [-4.154, 0.0, 5.193], [-6.231, 1.363, 5.193], [-8.308, 0.0, 5.193], [-2.077, 1.363, 5.193], [-8.31, 4.536, 7.24], [-4.174, 4.552, 7.255], [-2.094, 2.954, 7.283], [-6.235, 2.932, 7.299], [-8.335, 5.907, 9.291], [-4.185, 5.897, 9.334], [-2.102, 1.331, 9.362], [-6.265, 1.358, 9.421], [-4.192, 4.224, 11.208], [-0.057, 4.364, 11.215], [-2.042, 2.866, 11.25], [-6.334, 2.884, 11.347], [-3.814, 1.685, 13.247], [-0.901, 4.88, 13.53], [-3.69, 4.813, 13.575], [-0.993, 1.855, 13.621], [-6.603, 1.825, 13.714], [-5.158, 3.368, 15.475], [-5.175, 0.29, 15.496], [-7.893, 3.425, 15.498], [-2.378, 3.348, 15.493], [-7.903, 0.303, 15.513], [-2.366, 0.397, 15.551], [-6.509, 1.868, 17.478], [-3.764, 1.869, 17.449], [-0.947, 1.882, 17.478], [-6.512, 4.827, 17.504], [-3.739, 4.824, 17.498], [-0.969, 4.814, 17.513], [-5.12, 0.409, 19.45], [-2.356, 0.395, 19.434], [-7.894, 0.417, 19.455], [-5.125, 3.333, 19.451], [-2.352, 3.342, 19.434], [-7.891, 3.334, 19.461], [-3.735, 4.832, 21.414], [-0.941, 4.836, 21.422], [-6.484, 4.828, 21.404], [-3.707, 1.881, 21.393], [-0.949, 1.873, 21.399], [-6.493, 1.873, 21.446]]}}, {"contact_face": "(111)", "contact_strains_percent": [2.0, -4.8], "area_angstrom2": 73.8, "formula": "Al66As36Ga15In15", "electron_barrier_eV": -0.16, "hole_barrier_eV": 0.68, "interface_energy_J_per_m2": 0.58, "k_mesh": [4, 4, 1], "largest_force_eV_per_angstrom": 0.054, "relaxation_settled": true, "thickest_mixed_layer_angstrom": 0.2, "contact_atoms": 66, "contact_atoms_over_3.6_angstrom_from_the_semiconductors": 49, "structure_from_the_learned_potential": {"lattice_angstrom": [[4.154, 5.92, 0.0], [-8.308, 5.92, 0.0], [-3.232, 3.725, 38.658]], "species": ["Al", "Al", "Al", "Al", "Al", "Al", "Al", "Al", "Al", "Al", "Al", "Al", "Al", "Al", "Al", "Al", "Al", "Al", "Al", "As", "Al", "Al", "As", "Al", "As", "As", "As", "As", "In", "In", "In", "Ga", "Ga", "Ga", "As", "As", "As", "As", "In", "As", "In", "As", "In", "Ga", "As", "Ga", "As", "Ga", "As", "As", "In", "As", "In", "As", "In", "Ga", "As", "Ga", "As", "Ga", "As", "As", "In", "As", "In", "As", "In", "Ga", "As", "Ga", "As", "Ga", "As", "As", "As", "As", "In", "In", "In", "Ga", "Ga", "Ga", "As", "As", "As", "As", "As", "Al", "As", "Al", "Al", "Al", "Al", "Al", "Al", "Al", "Al", "Al", "Al", "Al", "Al", "Al", "Al", "Al", "Al", "Al", "Al", "Al", "Al", "Al", "Al", "Al", "Al", "Al", "Al", "Al", "Al", "Al", "Al", "Al", "Al", "Al", "Al", "Al", "Al", "Al", "Al", "Al", "Al", "Al", "Al", "Al"], "cartesian_positions_angstrom": [[3.127, 4.912, -15.998], [0.483, 4.374, -15.952], [-4.055, 5.974, -15.952], [-5.96, 8.141, -15.968], [-2.176, 3.856, -15.917], [-3.303, 8.646, -15.952], [-0.632, 9.187, -15.938], [-0.247, 1.638, -15.863], [1.25, 7.071, -15.8], [-1.419, 6.581, -15.748], [-6.69, 5.395, -15.775], [-4.651, 7.413, -13.769], [-0.903, 4.876, -13.638], [-3.813, 4.473, -13.665], [-4.113, 10.156, -13.63], [1.754, 5.423, -13.63], [-1.694, 2.339, -13.624], [1.08, 2.768, -13.627], [-1.865, 8.663, -13.582], [-6.298, 7.283, -11.615], [-4.157, 11.682, -11.47], [-4.068, 5.891, -11.454], [-2.043, 7.392, -11.451], [-0.05, 5.913, -11.369], [2.091, 7.219, -11.418], [0.023, 4.541, -9.34], [-4.143, 4.615, -9.344], [-4.159, 10.473, -9.326], [-6.213, 8.846, -9.423], [-2.063, 8.936, -9.323], [-2.079, 2.993, -9.338], [-4.159, 11.842, -7.248], [0.006, 5.913, -7.249], [-4.144, 5.944, -7.238], [-6.233, 7.286, -7.306], [-2.058, 7.29, -7.285], [2.073, 7.283, -7.286], [-4.154, 4.557, -5.193], [-2.077, 8.88, -5.193], [-4.154, 10.478, -5.193], [-6.231, 8.88, -5.193], [0.0, 4.557, -5.193], [-2.077, 2.96, -5.193], [-4.154, 5.92, -3.116], [-2.077, 7.283, -3.116], [-8.308, 5.92, -3.116], [-6.231, 7.283, -3.116], [0.0, 5.92, -3.116], [2.077, 7.283, -3.116], [-4.154, 4.557, -1.038], [-2.077, 8.88, -1.038], [-4.154, 10.478, -1.038], [-6.231, 8.88, -1.038], [0.0, 4.557, -1.038], [-2.077, 2.96, -1.038], [-4.154, 5.92, 1.038], [-2.077, 7.283, 1.038], [-8.308, 5.92, 1.038], [-6.231, 7.283, 1.038], [0.0, 5.92, 1.038], [2.077, 7.283, 1.038], [-4.154, 4.557, 3.116], [-2.077, 8.88, 3.116], [-4.154, 10.478, 3.116], [-6.231, 8.88, 3.116], [0.0, 4.557, 3.116], [-2.077, 2.96, 3.116], [-4.154, 5.92, 5.193], [-2.077, 7.283, 5.193], [-8.308, 5.92, 5.193], [-6.231, 7.283, 5.193], [0.0, 5.92, 5.193], [2.077, 7.283, 5.193], [-4.15, 4.55, 7.249], [-0.007, 4.55, 7.252], [-4.165, 10.438, 7.253], [-2.079, 2.942, 7.279], [-2.071, 8.86, 7.293], [-6.253, 8.843, 7.305], [-0.022, 5.942, 9.278], [-4.151, 5.907, 9.3], [-4.165, 11.772, 9.311], [2.081, 7.26, 9.41], [-6.244, 7.235, 9.429], [-2.094, 7.325, 9.463], [0.012, 4.286, 11.176], [-4.138, 4.366, 11.225], [-2.103, 2.938, 11.256], [-4.219, 10.235, 11.364], [-6.279, 8.701, 11.395], [-2.022, 8.833, 11.436], [-4.027, 5.763, 13.274], [0.499, 5.291, 13.42], [3.351, 5.67, 13.435], [-0.2, 2.539, 13.423], [-6.4, 6.886, 13.442], [-4.082, 8.52, 13.519], [-1.518, 7.275, 13.524], [1.359, 7.788, 13.531], [-6.057, 4.831, 15.429], [1.076, 3.69, 15.606], [-4.561, 10.166, 15.685], [-0.097, 8.559, 15.684], [0.342, 1.004, 15.74], [-0.831, 5.802, 15.744], [-1.584, 3.134, 15.739], [-3.425, 5.263, 15.781], [1.84, 6.346, 15.816], [-2.696, 8.028, 15.829], [-5.33, 7.53, 15.831], [-3.11, 3.703, 18.104], [0.269, 6.969, 18.03], [-0.442, 4.243, 18.06], [-5.006, 5.845, 18.026], [-1.606, 9.13, 18.065], [-2.363, 6.388, 18.099], [-6.889, 8.028, 18.082], [-3.479, 11.247, 18.023], [-4.236, 8.57, 18.147], [-1.229, 1.568, 18.076], [2.194, 4.775, 18.083], [-4.624, 4.323, 20.424], [-1.202, 7.538, 20.351], [-1.962, 4.811, 20.436], [-6.494, 6.444, 20.385], [-3.104, 9.689, 20.47], [-3.847, 6.961, 20.43], [-0.079, 2.679, 20.425], [3.324, 5.888, 20.402], [-5.733, 9.131, 20.446], [1.451, 8.062, 20.422], [0.675, 5.378, 20.352]]}, "structure_relaxed_in_r2scan": {"lattice_angstrom": [[4.154, 5.92, 0.0], [-8.308, 5.92, 0.0], [-3.113, 3.702, 38.587]], "species": ["Al", "Al", "Al", "Al", "Al", "Al", "Al", "Al", "Al", "Al", "Al", "Al", "Al", "Al", "Al", "Al", "Al", "Al", "Al", "As", "Al", "Al", "As", "Al", "As", "As", "As", "As", "In", "In", "In", "Ga", "Ga", "Ga", "As", "As", "As", "As", "In", "As", "In", "As", "In", "Ga", "As", "Ga", "As", "Ga", "As", "As", "In", "As", "In", "As", "In", "Ga", "As", "Ga", "As", "Ga", "As", "As", "In", "As", "In", "As", "In", "Ga", "As", "Ga", "As", "Ga", "As", "As", "As", "As", "In", "In", "In", "Ga", "Ga", "Ga", "As", "As", "As", "As", "As", "Al", "As", "Al", "Al", "Al", "Al", "Al", "Al", "Al", "Al", "Al", "Al", "Al", "Al", "Al", "Al", "Al", "Al", "Al", "Al", "Al", "Al", "Al", "Al", "Al", "Al", "Al", "Al", "Al", "Al", "Al", "Al", "Al", "Al", "Al", "Al", "Al", "Al", "Al", "Al", "Al", "Al", "Al", "Al", "Al"], "cartesian_positions_angstrom": [[3.141, 4.935, -15.998], [0.482, 4.384, -15.946], [-4.06, 5.985, -15.965], [-5.955, 8.168, -15.975], [-2.172, 3.868, -15.9], [-3.298, 8.675, -15.975], [-0.649, 9.214, -15.913], [-0.24, 1.646, -15.84], [1.232, 7.106, -15.774], [-1.431, 6.589, -15.749], [-6.698, 5.418, -15.824], [-4.619, 7.4, -13.78], [-0.89, 4.858, -13.636], [-3.814, 4.49, -13.66], [-4.15, 10.122, -13.642], [1.748, 5.418, -13.673], [-1.674, 2.338, -13.619], [1.103, 2.748, -13.616], [-1.888, 8.6, -13.59], [-6.297, 7.253, -11.591], [-4.139, 11.636, -11.462], [-4.07, 5.889, -11.445], [-2.038, 7.384, -11.424], [-0.038, 5.933, -11.373], [2.127, 7.194, -11.422], [0.027, 4.547, -9.34], [-4.135, 4.612, -9.324], [-4.165, 10.461, -9.302], [-6.222, 8.834, -9.435], [-2.056, 8.936, -9.32], [-2.071, 2.986, -9.355], [-4.161, 11.844, -7.256], [0.006, 5.913, -7.263], [-4.144, 5.943, -7.244], [-6.235, 7.288, -7.298], [-2.058, 7.292, -7.275], [2.073, 7.29, -7.282], [-4.154, 4.557, -5.193], [-2.077, 8.88, -5.193], [-4.154, 10.478, -5.193], [-6.231, 8.88, -5.193], [0.0, 4.557, -5.193], [-2.077, 2.96, -5.193], [-4.154, 5.92, -3.116], [-2.077, 7.283, -3.116], [-8.308, 5.92, -3.116], [-6.231, 7.283, -3.116], [0.0, 5.92, -3.116], [2.077, 7.283, -3.116], [-4.154, 4.557, -1.038], [-2.077, 8.88, -1.038], [-4.154, 10.478, -1.038], [-6.231, 8.88, -1.038], [0.0, 4.557, -1.038], [-2.077, 2.96, -1.038], [-4.154, 5.92, 1.038], [-2.077, 7.283, 1.038], [-8.308, 5.92, 1.038], [-6.231, 7.283, 1.038], [0.0, 5.92, 1.038], [2.077, 7.283, 1.038], [-4.154, 4.557, 3.116], [-2.077, 8.88, 3.116], [-4.154, 10.478, 3.116], [-6.231, 8.88, 3.116], [0.0, 4.557, 3.116], [-2.077, 2.96, 3.116], [-4.154, 5.92, 5.193], [-2.077, 7.283, 5.193], [-8.308, 5.92, 5.193], [-6.231, 7.283, 5.193], [0.0, 5.92, 5.193], [2.077, 7.283, 5.193], [-4.154, 4.563, 7.247], [-0.011, 4.567, 7.24], [-4.167, 10.456, 7.242], [-2.08, 2.95, 7.29], [-2.076, 8.865, 7.308], [-6.253, 8.858, 7.309], [-0.025, 5.963, 9.28], [-4.156, 5.934, 9.307], [-4.172, 11.798, 9.312], [2.078, 7.29, 9.41], [-6.252, 7.262, 9.416], [-2.098, 7.349, 9.468], [0.028, 4.318, 11.164], [-4.141, 4.392, 11.224], [-2.101, 2.972, 11.263], [-4.229, 10.246, 11.334], [-6.283, 8.713, 11.4], [-2.033, 8.867, 11.448], [-4.114, 5.725, 13.326], [0.427, 5.288, 13.439], [3.378, 5.64, 13.446], [-0.236, 2.544, 13.434], [-6.42, 6.946, 13.458], [-4.1, 8.479, 13.548], [-1.531, 7.299, 13.546], [1.332, 7.78, 13.521], [-6.088, 4.8, 15.5], [1.05, 3.65, 15.581], [-4.601, 10.125, 15.731], [-0.11, 8.546, 15.69], [0.284, 0.969, 15.748], [-0.86, 5.79, 15.77], [-1.615, 3.105, 15.742], [-3.461, 5.249, 15.815], [1.801, 6.3, 15.766], [-2.719, 8.005, 15.864], [-5.36, 7.479, 15.854], [-3.082, 3.682, 18.082], [0.294, 6.943, 18.027], [-0.421, 4.218, 18.028], [-4.976, 5.831, 18.058], [-1.578, 9.112, 18.055], [-2.33, 6.373, 18.103], [-6.86, 8.022, 18.092], [-3.45, 11.238, 18.016], [-4.211, 8.572, 18.156], [-1.202, 1.541, 18.069], [2.219, 4.764, 18.069], [-4.604, 4.327, 20.385], [-1.187, 7.521, 20.3], [-1.93, 4.818, 20.402], [-6.479, 6.438, 20.344], [-3.071, 9.673, 20.429], [-3.827, 6.967, 20.376], [-0.053, 2.662, 20.363], [3.364, 5.855, 20.355], [-5.704, 9.107, 20.4], [1.473, 8.056, 20.346], [0.698, 5.366, 20.294]]}}], "notes_on_the_results": {"notes": ["in cells 1, 2, 3 and 4 the two interfaces together are rich in the semiconductor's anions, as the search could choose among a face's endings and add atoms; a real contact with fewer to draw on could have another barrier", "at electron barriers under 0.17 eV the Fermi level is inside r²SCAN's own conduction band, whose electrons may hold the barrier up", "in 3 of its 4 cells the two crystals have mixed, so the interface isn't abrupt: the barrier there is that of the mixed layer found, and not of the contact's own crystal and face, and the interface energy includes the heat of that reaction, as far as this thin cell and short search let it go", "the search could add or remove atoms at the chemical potentials given, as if from a reservoir, and the interface energy includes what that gained; had the two crystals been their only source, with pure elements left over or the alloy's proportions shifted, the same cells would give 0.68 J/m², or less if those elements reacted in turn", "the calculated gap is 0.2 to 0.4 eV narrower than the measured one"]}, "run_times": ["structure search with the learned potential PET-MAD, 8 runs (91 to 185 atoms): 429 to 852 s each on 16 vCPUs (AMD EPYC).", "r²SCAN relaxation in our DFT code, 4 runs (91 to 133 atoms): 42 to 146 s each on 16 vCPUs (AMD EPYC).", "r²SCAN single point in our DFT code (92 atoms): 269 s on 16 vCPUs (AMD EPYC).", "r²SCAN single point in our DFT code, 3 runs (91 to 133 atoms): 68 to 176 s each on 16 vCPUs (AMD EPYC)."]}